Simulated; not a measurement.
{"formula": "LiSi2BO6", "space_group": "P2_1", "property": "effective masses", "method": {"name": "r²SCAN without spin–orbit coupling or phonons, as the bare bands' conductivity masses, averaged over each edge's carriers at 300 K", "program": "The DFT code and BoltzTraP2 26.3.1", "known_error": "We have no test on bands as narrow as its holes', whose masses depend strongly on the functional, and whose real carriers often hop as small polarons, while in our tests the electrons' masses of 12 semiconductors were 8% off HSE06's."}, "notes": ["A carrier's mass is the harmonic mean over directions.", "The distance to the next band is the least at one k-point, among the states within 0.1 eV of the edge.", "A density-of-states mass gives the effective density of states at 300 K, and can lie under the conductivity mass where a band isn't parabolic.", "Coordinates of k are in the reciprocal axes of the conventional cell.", "The remaining notes are on the crystal's structure and ground state.", "The gap in r²SCAN is typically 20 to 30% too narrow, by our tests."], "structure": {"cell": {"a": 5.013, "b": 13.117, "c": 13.343, "beta": 90.03}, "sites": [["Li", "2a", 0.0875, 0, 0.0269], ["Li", "2a", 0.1622, 0.2813, 0.2271], ["Li", "2a", 0.3509, 0.787, 0.2914], ["Li", "2a", 0.3976, 0.5128, 0.4612], ["Si", "2a", 0.0017, 0.0744, 0.7314], ["Si", "2a", 0.065, 0.485, 0.6666], ["Si", "2a", 0.1687, 0.7147, 0.9768], ["Si", "2a", 0.2379, 0.2194, 0.518], ["Si", "2a", 0.2696, 0.8072, 0.5825], ["Si", "2a", 0.3216, 0.3038, 0.9168], ["Si", "2a", 0.4237, 0.0725, 0.228], ["Si", "2a", 0.4926, 0.4846, 0.1675], ["B", "2a", 0.1017, 0.01, 0.5376], ["B", "2a", 0.1491, 0.2822, 0.7132], ["B", "2a", 0.3362, 0.779, 0.7885], ["B", "2a", 0.4138, 0.5097, 0.9617], ["O", "2a", 0.0255, 0.8722, 0.2967], ["O", "2a", 0.0381, 0.6968, 0.2755], ["O", "2a", 0.0693, 0.7455, 0.509], ["O", "2a", 0.0823, 0.495, 0.5461], ["O", "2a", 0.077, 0.5223, 0.3752], ["O", "2a", 0.1139, 0.224, 0.9658], ["O", "2a", 0.1399, 0.0667, 0.2856], ["O", "2a", 0.1376, 0.7695, 0.8682], ["O", "2a", 0.1739, 0.7911, 0.697], ["O", "2a", 0.194, 0.5292, 0.1833], ["O", "2a", 0.2228, 0.5943, 0.9644], ["O", "2a", 0.2405, 0.4186, 0.9505], ["O", "2a", 0.2805, 0.0976, 0.5238], ["O", "2a", 0.2886, 0.9253, 0.5499], ["O", "2a", 0.3064, 0.0471, 0.76], ["O", "2a", 0.323, 0.2711, 0.624], ["O", "2a", 0.3365, 0.2911, 0.7964], ["O", "2a", 0.3616, 0.5112, 0.7055], ["O", "2a", 0.3903, 0.0185, 0.1194], ["O", "2a", 0.3846, 0.7753, 0.0432], ["O", "2a", 0.4201, 0.0025, 0.9477], ["O", "2a", 0.4304, 0.2629, 0.4306], ["O", "2a", 0.48, 0.3657, 0.1983], ["O", "2a", 0.4816, 0.1921, 0.2162]], "relaxed_in": "r²SCAN", "starting_structure": "a measured one from the Crystallography Open Database"}, "values": {"electron_mass_mₑ": 0.56, "electron_masses_by_direction_mₑ": {"at 29° from a": 0.57, "across that direction": 0.56}, "electron_density_of_states_mass_mₑ": 0.56, "effective_density_of_conduction_states_at_300_K_per_cm3": 1e+19, "conduction_bottom_at": "Γ", "distance_to_the_next_conduction_band_eV": 0.65, "hole_mass_mₑ": 25, "hole_masses_by_direction_mₑ": {"at 25° from [101]": 20, "along b": 21, "at 24° from [10−1]": 48}, "hole_density_of_states_mass_mₑ": 15, "effective_density_of_valence_states_at_300_K_per_cm3": 1.4e+21, "valence_top_at": "near k = (0.09, 0, −0.39)", "distance_to_the_next_valence_band_eV": 0.0}, "ground_state": {"method": "r²SCAN", "program": "dft", "energy_above_hull_meV_per_atom": 1, "magnetic_order": "none"}, "notes_on_the_results": {"notes": ["The valence band comes within 0.02 eV of its top at Γ too."]}, "run_times": {"this_property": ["r²SCAN single point with band energies, 7 runs (80 atoms, 12 k-points): from 18 s (bands at 1 k-point) to 6.8 min (bands at 320 k-points) on 16 vCPUs (AMD EPYC), summing to 22 min.", "BoltzTraP2, band interpolation and Boltzmann transport (80 atoms, 16 bands, 447 irreducible k-points): 22 s on 4 vCPUs (AMD EPYC).", "Together these used 5.9 vCPU-hours."]}}